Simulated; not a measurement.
{"formula": "FeSi2", "space_group": "Cmce", "property": "sound speeds, the Debye temperature, and rough estimates of the thermal conductivity", "method": {"name": "Christoffel's equation for sound, starting from the crystal as relaxed in OFR2", "program": "VASP 6.6.1", "run_in": "OFR2", "by_quantity": ["Debye temperature, longitudinal speed of sound, transverse speed of sound: OFR2, from the elastic constants"], "in_general": "The elastic constants, from strained cells in the ground state's own method, give the speeds and the Debye temperature. Cahill's model gives the conductivity of a glass, and Slack's formula a rough one for the crystal, with no scattering calculated and the anharmonicity guessed from Poisson's ratio. In our test on 51 measured crystals, with r²SCAN's elastic constants, Slack's was typically off by a factor of 2.6, either way. The ground state's own program gives the stresses. Our own scripts fit the elastic constants to them, and apply the published formulas."}, "structure": {"cell": {"a": 9.818, "b": 7.707, "c": 7.757}, "sites": [["Fe", "8d", 0.2167, 0, 0], ["Fe", "8f", 0, 0.1931, 0.1879], ["Si", "16g", 0.1266, 0.0444, 0.7271], ["Si", "16g", 0.1281, 0.2264, 0.4507]], "relaxed_in": "OFR2", "starting_structure": "a measured one from the Crystallography Open Database"}, "values": {"longitudinal_sound_speed_of_a_polycrystal_in_km/s": 8.67, "shear_sound_speed_of_a_polycrystal_in_km/s": 5.25, "Debye_mean_of_the_sound_speeds_in_km/s": 5.8, "highest_sound_speed_in_any_direction_in_km/s": 8.95, "lowest_sound_speed_in_any_direction_in_km/s": 5.1, "acoustic_impedance_of_a_polycrystal_in_MRayl": 43.9, "Debye_temperature_from_the_elastic_constants_in_K": 750, "least_lattice_thermal_conductivity_at_300_K_by_Cahill's_model_in_W/(m_K)": 1.45, "lattice_thermal_conductivity_at_300_K_by_Slack's_formula_in_W/(m_K)": 27.1}, "notes_on_the_results": {"notes": ["Sound, from the elastic constants by VASP's OFR2: in a polycrystal 8.67 km/s lengthwise and 5.25 in shear, from a bulk modulus of 194 GPa, a shear modulus of 140 GPa and a density of 5.07 g/cm³. Its acoustic impedance is 43.9 MRayl.", "The three waves' speeds in km/s are 8.39, 5.19 and 5.10 along a; 8.93, 5.35 and 5.19 along b; 8.86, 5.35 and 5.10 along c. Over all directions they range from 5.10 to 8.95.", "Debye temperature: 750 K, from a mean speed of 5.80 km/s, which is over the single crystal's directions and weights the slowest waves most.", "Cahill's model gives 1.45 W/(m K) at 300 K for the conductivity that its lattice would have as a glass, which is roughly the least that it could have.", "Slack's formula gives 27 W/(m K) at 300 K, for 24 atoms in the primitive cell and a Grüneisen parameter of 1.32, which is only guessed from Poisson's ratio, 0.21. No scattering of phonons was calculated."]}, "run_times": {"this_calculation": ["The learned potential PET-OMat, finite-difference Hessian to precondition DFT's relaxation, 6 runs (24 atoms): 15 to 17 s each on 4 vCPUs (AMD EPYC), summing to 95 s.", "VASP, OFR2 relaxation in a fixed cell for the elastic constants, 6 runs (24 atoms, 192 k-points): from 9.8 min (3 steps) to 62 min (16 steps) on 32 vCPUs, summing to 2.5 h.", "Together these used 79 vCPU-hours."]}}